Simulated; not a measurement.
{"formula": "Li3Mg5GeSb3", "space_group": "R3m", "property": "Bader charges", "method": {"name": "r²SCAN, with Bader's analysis of the density", "program": "our DFT code", "known_error": "In our tests on over 100 crystals, our DFT code's and VASP's mean charges of an element differed by 0.01 e in the median, and by about 0.3 e at most, in perchlorates, where our DFT code's match a calculation with all the electrons."}, "notes": ["A Bader charge is not an oxidation state: in a salt it's usually smaller, and in an alloy it also counts how the atoms share the space.", "Our own script averages the atoms' charges, and gives any maximum of the density on a bond between two like atoms of a non-metal or metalloid to those atoms.", "The values leave out spin–orbit coupling.", "The remaining notes are on the crystal's structure and ground state.", "With spin–orbit coupling a gap in r²SCAN is usually too narrow, so it needn't be nearer the real one than the gap without."], "caution": "The crystal's structure or ground state is in some doubt; see the notes after the results.", "values": {"mean_charges_e": {"Li": 0.87, "Mg": 1.55, "Ge": -3.05, "Sb": -2.44}, "mean_basin_volumes_Å3": {"Li": 4.0, "Mg": 7.8, "Ge": 54.0, "Sb": 59.4}}, "structure": {"cell": {"a": 4.631, "c": 45.685}, "sites": [["Li", "3a", 0, 0, 0], ["Li", "3a", 0, 0, 0.2479], ["Li", "3a", 0, 0, 0.4966], ["Mg", "3a", 0, 0, 0.1192], ["Mg", "3a", 0, 0, 0.373], ["Mg", "3a", 0, 0, 0.6229], ["Mg", "3a", 0, 0, 0.7439], ["Mg", "3a", 0, 0, 0.8721], ["Ge", "3a", 0, 0, 0.0598], ["Sb", "3a", 0, 0, 0.3103], ["Sb", "3a", 0, 0, 0.5595], ["Sb", "3a", 0, 0, 0.8088]], "relaxed_in": "r²SCAN", "starting_structure": "a calculated one, made by putting other elements into a structure from the Materials Project or the Crystallography Open Database and relaxing it with the learned potential PET-OMat"}, "ground_state": {"method": "r²SCAN", "program": "our DFT code", "energy_above_hull_meV_per_atom": 15, "magnetic_order": "none"}, "notes_on_the_results": {"notes": ["The remaining notes are on the crystal's structure and ground state.", "Without spin–orbit coupling, a narrow gap in r²SCAN of a compound of Sb, Te, Hg or Tl can be too wide as well as too narrow."]}, "run_times": {"this_property": ["Our DFT code, r²SCAN single point with Bader charges (12 atoms, 128 k-points): 37 s on 4 vCPUs (Intel Xeon)."]}}